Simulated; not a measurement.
{"formula": "Sr2SeS", "space_group": "P4/mmm", "property": "surface energy and band edges", "of": {"face": "(1 1 0)", "termination": "Sr2SeS, with Sr2SeS at 3.07 Å beneath it as cut"}, "method": {"name": "r²SCAN+rVV10 on a slab, with HSE06 for the band edges that are marked so", "program": "dft", "known_error": "In our tests on ten faces, ionisation energies were on average 0.4 eV off in HSE06 and 0.8 in r²SCAN, and up to 1.1 and 1.7 too low (MgO), and seven faces' affinities 0.3 and 0.4 eV off on average, and up to 0.9 and 1.2; the surface energy is untested."}, "notes": ["The cut breaks 5.3 Sr–S (3.07 Å) and 5.3 Sr–Se (3.07 Å) bonds per nm², for the two new faces together.", "The slab is bare and stoichiometric. A learned potential (PET-OMat) chose its cut and starting positions, from which r²SCAN+rVV10 relaxed it, with its middle held. A reconstruction may have been missed.", "The remaining notes are on the crystal's structure and ground state.", "The gap in r²SCAN+rVV10 is typically 20 to 30% too narrow, by our tests."], "caution": "The crystal's structure or ground state is in some doubt; see the notes after the results.", "structure": {"cell": {"a": 4.337, "c": 6.133}, "sites": [["Sr", "1a", 0, 0, 0], ["Sr", "1d", 0.5, 0.5, 0.5], ["Se", "1b", 0, 0, 0.5], ["S", "1c", 0.5, 0.5, 0]], "relaxed_in": "r²SCAN+rVV10", "starting_structure": "a calculated one from the Open Quantum Materials Database", "slab": {"atoms": 28, "thickness_A": 21.5, "surface_cell": {"a": 6.13, "b": 6.13, "gamma": 90.0}}}, "values": {"surface_energy_J_per_m2": 0.53, "ionisation_energy_eV": 4.84, "electron_affinity_eV": 2.14, "ionisation_energy_hse06_eV": 5.13, "electron_affinity_hse06_eV": 1.91, "gap_at_face_eV": 2.7, "tensile_surface_stress_averaged_over_directions_N_per_m": 0.8, "outer_atoms_move_out_from_slab_middle_A": {"Sr": {"least": -0.14, "greatest": 0.0}, "Se": 0.11, "S": -0.09}}, "ground_state": {"method": "r²SCAN+rVV10", "program": "dft", "energy_above_hull_meV_per_atom": 14, "magnetic_order": "none"}, "notes_on_the_results": {"notes": ["The remaining notes are on the crystal's structure and ground state.", "Another structure of this formula, one from the Materials Project in space group R-3m, lies 8 meV per atom below the crystal."]}, "run_times": {"this_property": ["The learned potential PET-OMat, first guess at the structure, which DFT may not use (4 atoms): 14 s on 4 vCPUs (AMD EPYC).", "The learned potential PET-OMat, screening and relaxations of candidate slabs, 3 runs (at most 128 atoms): from 24 s (1 face) to 1.7 min (12 faces) on 16 vCPUs (AMD EPYC), summing to 2.7 min.", "r²SCAN+rVV10 relaxation in a fixed cell, 7 runs (cell with vacuum): from 6 s (16 atoms, 16 k-points, 4 steps) to 60 s (48 atoms, 6 k-points, 5 steps) on 16 vCPUs, summing to 2.7 min.", "r²SCAN+rVV10 relaxation in a fixed cell (12 atoms, 16 k-points, cell with vacuum, 4 steps): 27 s on 4 vCPUs (Intel Xeon).", "r²SCAN+rVV10 single point, 11 runs: from 7 s (4 atoms, 128 k-points) to 49 s (32 atoms, 4 k-points, cell with vacuum) on 4 vCPUs (Intel Xeon), summing to 4.7 min.", "r²SCAN+rVV10 single point, 5 runs (cell with vacuum): from 19 s (28 atoms, 16 k-points) to 43 s (48 atoms, 12 k-points) on 16 vCPUs (Intel Xeon), summing to 2.6 min.", "r²SCAN+rVV10 single point with band energies, 4 runs (cell with vacuum): from 14 s (16 atoms, 25 k-points, bands at 23 k-points) to 99 s (48 atoms, 12 k-points, bands at 16 k-points) on 16 vCPUs (Intel Xeon), summing to 3.6 min.", "r²SCAN+rVV10 single point with band energies, 2 runs (4 atoms, bands at 1 k-point): 7 s (72 k-points) and 7 s (64 k-points) on 4 vCPUs (Intel Xeon).", "HSE06 single point with band energies (4 atoms, 72 k-points, bands at 1 k-point): 11 s on 16 vCPUs (AMD EPYC).", "HSE06 single point, 4 runs (cell with vacuum): from 20 s (20 atoms, 4 k-points) to 1.9 min (32 atoms, 4 k-points) on 16 vCPUs (Intel Xeon), summing to 4.2 min.", "Together these used 4.6 vCPU-hours.", "These runs were for 4 cuts of its faces together."]}}